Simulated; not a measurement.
{"formula": "NaPaN2", "space_group": "R-3m", "property": "effective masses", "method": {"name": "r²SCAN without spin–orbit coupling or phonons, as the bare bands' conductivity masses, averaged over each edge's carriers at 300 K", "program": "The DFT code and BoltzTraP2 26.3.1"}, "notes": ["A carrier's mass is the harmonic mean over directions.", "The distance to the next band is the least at one k-point, among the states within 0.1 eV of the edge.", "In reality an actinide's 5f bands are much changed by spin–orbit coupling and by correlation, which are left out, so the figures for any edge that is made of them are only a rough guide.", "Coordinates of k are in the reciprocal axes of the conventional cell.", "The remaining notes are on the crystal's structure and ground state.", "Few compounds of Pa have been made, so a missing competing phase is likelier than usual.", "The gap in r²SCAN is typically 20 to 30% too narrow, by our tests.", "With spin–orbit coupling a gap in r²SCAN is usually too narrow, so it needn't be nearer the real one than the gap without."], "caution": "Some of these results are doubtful; see the notes after them.", "structure": {"cell": {"a": 3.574, "c": 16.875}, "sites": [["Na", "3a", 0, 0, 0], ["Pa", "3b", 0, 0, 0.5], ["N", "6c", 0, 0, 0.228]], "relaxed_in": "r²SCAN", "starting_structure": "a calculated one from the Open Quantum Materials Database"}, "values": {"electron_mass_mₑ": 3.7, "electron_masses_by_direction_mₑ": {"in the ab plane": 6.5, "along c": 2.0}, "electron_density_of_states_mass_mₑ": 5.5, "effective_density_of_conduction_states_at_300_K_per_cm3": 3.2e+20, "conduction_bottom_at": "zone-boundary point k = (0, 0, 1.5)", "distance_to_the_next_conduction_band_eV": 0.83, "hole_mass_mₑ": 1.0, "hole_masses_by_direction_mₑ": {"in the ab plane": 0.75, "along c": 3.8}, "hole_density_of_states_mass_mₑ": 3.2, "effective_density_of_valence_states_at_300_K_per_cm3": 1.4e+20, "valence_top_at": "zone-boundary point k = (0.5, 0, 0.5)", "distance_to_the_next_valence_band_eV": 0.17}, "ground_state": {"method": "r²SCAN", "program": "dft", "energy_above_hull_meV_per_atom": 0, "magnetic_order": "none"}, "notes_on_the_results": {"notes": ["HSE06 puts the conduction bottom near k = (0, 0.14, 1.25), so the electrons' masses may differ from these."], "on_the_method": {"known_error": "We have no test on bands as narrow as its electrons', whose masses depend strongly on the functional, and whose real carriers often hop as small polarons."}}, "run_times": {"this_property": ["r²SCAN single point with band energies, 5 runs (4 atoms, 196 k-points): from 6 s (bands at 295 k-points) to 12 s (bands at 320 k-points) on 4 vCPUs (Intel Xeon), summing to 47 s.", "BoltzTraP2, band interpolation and Boltzmann transport (4 atoms, 3 bands, 615 irreducible k-points): 12 s on 4 vCPUs (AMD EPYC).", "Together these used 3.9 vCPU-minutes."]}}